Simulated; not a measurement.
{"formula": "Mg2NiGe", "space_group": "P6_3/mmc", "property": "orbital make-up of the electronic states", "method": {"name": "r²SCAN, with Löwdin's projections of the states", "program": "our DFT code", "known_error": "In our tests on 61 crystals, our DFT code and VASP agreed within 0.05 eV on a centre and 1 point on a share nine times in ten, but another choice of orbitals often changes a share by 10 to 60% of itself, and typically moves a centre by 0.1 eV, or by 0.3 for an early metal's d and 0.7 for a metal's p."}, "notes": ["Our DFT code projects the states on free atoms' orbitals, made orthogonal by Löwdin's method, and our own script averages over energy, so counts and shares are approximate.", "A shell's centre is the mean energy of the middle 80% of its filled states, over all its element's atoms, and its marks are the means around their 10% and 90% points. Its count includes its share of the bonds, so a formally empty shell has one too.", "Energies are from the Fermi level, and states are counted down to −12 eV, or −17 for Ge 4s and Ge 4p. A shell may have gaps between its marks, so its centre is a mean and needn't be a level. Weight in a distant band can pull a mark far out, and the centre too.", "Densities of states are of both spins, and are converged to about 5%, except beside narrow peaks and in dips. Those at the Fermi level are averaged over about 0.1 eV, so beside a steep edge they take in its tail.", "The rest of the states lies in shells that aren't named, such as most elements' outer s, or in no orbital, as between the atoms. Most metals' empty p shells aren't projected on, so their neighbours' counts and shares take in part of that weight."], "structure": {"cell": {"a": 4.18, "c": 8.593}, "sites": [["Mg", "4f", "1/3", "2/3", 0.5866], ["Ni", "2c", "1/3", "2/3", 0.25], ["Ge", "2b", 0, 0, 0.25]], "relaxed_in": "r²SCAN", "starting_structure": "a calculated one from the Alexandria database"}, "values": {"filled_shells": {"Ni 3d": {"electrons_per_atom": 9.0, "centre_eV": -2.38, "lower_mark_eV": -3.6, "upper_mark_eV": -1.4}, "Ge 4s": {"electrons_per_atom": 1.7, "centre_eV": -9.41, "lower_mark_eV": -10.7, "upper_mark_eV": -4.5}, "Ge 4p": {"electrons_per_atom": 3.9, "centre_eV": -3.68, "lower_mark_eV": -6.0, "upper_mark_eV": -1.1}}, "states_at_the_fermi_level_per_eV_per_atom": 0.35, "mean_states_per_eV_per_atom_in_ranges_from_the_fermi_level": {"−1.5 to 0 eV": 0.34, "−0.3 to 0 eV": 0.25, "0 to 0.3 eV": 0.36, "0 to 1.5 eV": 0.29}, "shares_at_the_fermi_level_percent": {"Ge 4p": 35, "Ni 3d": 33, "Ge 4s": 2, "the rest": 30}, "states_at_the_fermi_level_per_eV_per_atom_of_its_element": {"Ni 3d": 0.45, "Ge 4s": 0.025, "Ge 4p": 0.49}}, "ground_state": {"method": "r²SCAN", "program": "our DFT code", "energy_above_hull_meV_per_atom": 96, "magnetic_order": "none"}, "notes_on_the_results": {"notes": ["Within 1.5 eV of the Fermi level the density of states, per eV and atom and averaged over about 0.1 eV, is highest (0.76) at the lower end of that range. Within 1.5 eV of the Fermi level it is lowest (0.19) at −0.50 eV."]}, "run_times": {"this_property": ["Our DFT code, r²SCAN single point with density of states (8 atoms, 400 k-points, 2,592-point k-mesh for the density of states): 32 s on 4 vCPUs (AMD EPYC)."]}}